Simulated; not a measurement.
{"formula": "CuScSnSeS2", "space_group": "Cmcm", "property": "band gap", "method": {"name": "HSE06, without phonons or spin–orbit coupling, but for the values that name the coupling", "program": "dft", "known_error": "In our tests on 80 compounds of Cu or Ag, HSE06 missed the measured gap by 0.35 eV on average, and was usually too narrow."}, "notes": ["HSE06's band edges were sought on its k-mesh, at points where the ground state's bands lie at or near their edges, and where its own levels pointed to a narrower gap. So a place that symmetry doesn't fix is usually taken from those bands, and is only rough.", "The change that spin–orbit coupling makes to the gap is from HSE06 made self-consistent with it.", "Coordinates of k are in the reciprocal axes of the conventional cell."], "values": {"band_gap_eV": 1.28, "gap_type": "indirect", "valence_top_at": "near k = (0, 0, 0.28)", "conduction_bottom_at": "near k = (0.38, 0.95, 0)", "least_direct_gap_eV": 1.93, "least_direct_gap_at": "zone-boundary point k = (0, 1, 0)", "band_gap_with_spin_orbit_eV": 1.25, "least_direct_gap_with_spin_orbit_eV": 1.9}, "structure": {"cell": {"a": 3.803, "b": 12.922, "c": 10.065}, "sites": [["Cu", "4c", 0, 0.4658, 0.25], ["Sc", "4a", 0, 0, 0], ["Sn", "4c", 0, 0.7689, 0.25], ["Se", "4c", 0, 0.086, 0.25], ["S", "8f", 0, 0.3691, 0.0615]], "relaxed_in": "r²SCAN", "starting_structure": "a calculated one from the Open Quantum Materials Database"}, "ground_state": {"method": "r²SCAN", "program": "dft", "energy_above_hull_meV_per_atom": 102, "band_gap_eV": 0.81, "band_gap_with_spin_orbit_eV": 0.78, "magnetic_order": "none"}, "run_times": {"this_property": ["HSE06 single point with band energies, 2 runs (12 atoms): 15 s (20 k-points, bands at 2 k-points) and 26 s (96 k-points, bands at 3 k-points) on 16 vCPUs (AMD EPYC).", "HSE06 single point (12 atoms, 96 k-points): 29 s on 16 vCPUs (AMD EPYC).", "HSE06+SOC single point with band energies (12 atoms, 20 k-points, bands at 2 k-points): 2.1 min on 16 vCPUs (AMD EPYC).", "Together these used 53 vCPU-minutes."]}}